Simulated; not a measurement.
{"material": "amorphous Ta₆₃Ti₃₇ oxide", "nominal_atomic_percent": {"O": 69.83, "Ta": 19.0, "Ti": 11.16}, "how_its_cells_were_made": "The learned potential PET-MAD-S 1.6 cooled 6 melts of about 98 atoms (starting temperature 3900 to 4400 K) at 86 to 96 K/ps, with its pressure corrected to DFT's, to 45% of their starting temperature, and then to 300 K in a few ps. VASP, in r²SCAN+rVV10 without spin, then relaxed each glass's atoms and volume at 0 K. Springs kept the hot anions from pairing. So fast a quench leaves more disorder than a real glass has, and the composition may really crystallise or unmix.", "cell": "Number 1 of 6. One cell's values scatter about the glass's.", "atoms_in_the_cell": {"O": 67, "Ta": 18, "Ti": 11}, "structure": {"method": "A learned potential's quench, last relaxed in r²SCAN+rVV10 by our DFT code.", "cubic_cell_side_angstrom": 10.685, "positions_angstrom": {"O": [[6.37, 6.94, 5.21], [9.12, 3.29, 0.15], [2.67, 0.65, 2.53], [2.8, 8.67, 2.51], [10.54, 9.47, 1.32], [10.18, 3.13, 3.97], [6.51, 5.36, 7.99], [4.68, 1.66, 8.69], [6.75, 1.19, 1.12], [2.95, 7.32, 6.67], [2.75, 9.55, 0.12], [6.06, 1.77, 3.82], [3.97, 1.07, 4.98], [2.76, 0.6, 7.34], [7.5, 9.36, 1.09], [9.14, 0.82, 2.22], [9.41, 8.49, 3.39], [5.17, 10.33, 2.93], [4.39, 5.29, 5.48], [4.73, 9.25, 5.07], [8.4, 3.63, 5.91], [4.75, 9.72, 8.68], [6.74, 7.8, 9.53], [10.51, 4.66, 1.99], [1.25, 7.27, 0.61], [5.89, 5.91, 0.19], [7.29, 2.77, 8.79], [5.91, 3.31, 0.3], [7.41, 9.37, 4.38], [9.1, 1.62, 7.49], [7.88, 9.44, 7.23], [5.4, 7.59, 7.49], [4.0, 2.83, 1.76], [0.56, 3.03, 8.91], [2.04, 9.21, 8.52], [8.08, 0.93, 4.91], [0.73, 6.84, 3.23], [8.92, 6.99, 0.87], [3.56, 5.97, 1.58], [9.3, 9.21, 9.7], [2.37, 1.46, 10.02], [7.92, 3.4, 2.53], [2.13, 4.58, 3.78], [9.07, 5.86, 3.92], [3.56, 7.19, 9.61], [5.38, 4.55, 2.7], [4.68, 0.46, 0.11], [9.17, 4.59, 8.23], [2.5, 3.83, 0.17], [5.69, 3.12, 6.49], [3.87, 7.12, 3.93], [0.29, 5.22, 5.81], [4.23, 4.7, 9.35], [7.1, 0.08, 9.29], [0.73, 2.15, 1.5], [1.95, 9.8, 5.02], [10.65, 10.14, 7.29], [9.48, 0.97, 9.91], [8.8, 6.98, 6.22], [3.04, 3.21, 7.24], [5.85, 0.47, 6.61], [6.97, 7.07, 2.69], [1.67, 5.44, 8.44], [0.64, 2.01, 6.19], [10.42, 0.32, 4.69], [5.15, 8.37, 0.97], [0.21, 7.38, 7.98]], "Ta": [[3.26, 10.02, 3.72], [9.76, 2.94, 1.89], [3.87, 5.31, 3.73], [4.3, 4.48, 0.61], [6.16, 1.64, 9.87], [7.98, 7.33, 4.41], [2.3, 3.82, 8.87], [6.22, 2.79, 2.3], [3.09, 7.85, 0.78], [9.08, 10.44, 8.26], [3.2, 10.57, 9.22], [4.28, 1.83, 6.69], [0.23, 5.12, 3.85], [10.0, 5.99, 7.2], [10.46, 7.63, 1.76], [6.09, 0.07, 4.82], [6.99, 7.35, 0.89], [9.51, 2.12, 5.52]], "Ti": [[9.14, 10.3, 0.48], [6.34, 9.03, 8.22], [4.57, 7.29, 5.68], [5.73, 10.14, 1.25], [9.09, 10.38, 3.71], [9.48, 2.88, 9.1], [7.14, 3.83, 7.26], [2.12, 7.44, 8.22], [5.4, 6.36, 8.97], [2.47, 1.87, 1.14], [1.2, 0.26, 6.26]]}}, "density": {"method": "The volume that VASP's r²SCAN+rVV10 gave after the learned potential's quench.", "known_error": "It was 4% from the measured density (root mean square) in 45 oxide glasses and dense films.", "g_per_cm3": 6.61}, "thermal_conductivity": {"method": "Calculated by the harmonic theory of Allen and Feldman, in r²SCAN+rVV10 without spin, by our plane-wave PAW DFT code. That relaxed the cell's atoms again at its volume, to 0.003 eV/Å, and found its force constants by perturbation theory, at 500 eV and Γ. They were interpolated to 4×4×4 wavevectors, with the long-ranged forces of the Born charges. A mode's diffusivity sums its couplings to the others by the heat flux, and we gave that sum's delta function a Gaussian's standard deviation of 1.2 meV, which is four spacings of the lower half of the modes. The modes have Bose–Einstein statistics, and the structure is frozen at every temperature. Anharmonicity, the long free paths of sound waves, any electrons' heat and a film's interfaces are left out.", "known_error": "It usually reads low, and it failed its check on films. For about 55 bulk oxide glasses at room temperature, it gave a median 0.8 of the measured value, and 0.65 to 1.1 for eight in ten. About a quarter of those were measured as diffusivities, which we multiplied by our own heat capacities. For 19 oxide and nitride films the median was 0.8 too, but that range was 0.5 to 1.6, and it predicted the changes between one laboratory's films no better than assuming none. In–Zn and In–Ga–Zn oxides read 0.45 to 0.75, and no oxide of Hf or Zr could be checked. Other temperatures are nearly unchecked, and the cold values can be much lower still, as Si₃N₄'s was at 100 K.", "at_300_k_w_per_m_k": 0.764, "along_x_y_and_z_at_300_k_w_per_m_k": [0.767, 0.728, 0.796], "by_temperature_w_per_m_k": {"100 K": 0.371, "150 K": 0.515, "200 K": 0.624, "250 K": 0.704, "300 K": 0.764, "400 K": 0.842, "500 K": 0.889, "600 K": 0.917}}, "dielectric_response": {"method": "Perturbation theory in r²SCAN+rVV10 by our DFT code, on a shifted 2×2×2 mesh, with the ions' part from the harmonic modes at Γ. One soft mode can dominate that part in a cell.", "known_error": "These weren't themselves checked against measurements. In 356 oxide cells both constants were a median 2% above those of a method in VASP, whose static constant erred by about 25% against measured oxides. That one was 1.6 to 1.8 times too high for five of nine films with much La or Zr, and only 0.4 to 0.6 of the four highest measured constants, those of Nb₂O₅, SrTa₂O₆, LaLuO₃ and a bismuth borate.", "electronic_dielectric_constant": 4.83, "static_dielectric_constant": 24.4, "mean_born_charges_e": {"O": -2.58, "Ta": 6.42, "Ti": 5.22}}, "run_times": ["r²SCAN+rVV10 relaxation, perturbation theory with a field and Allen–Feldman sums in our DFT code (96 atoms): 516 s on 16 vCPUs (AMD EPYC)."]}